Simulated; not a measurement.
{"formula": "CsTi(SO4)2", "space_group": "P-1", "property": "Bader charges", "method": {"name": "r²SCAN+U (U = 1.4 eV on Ti), with Bader's analysis of the density", "program": "our DFT code", "known_error": "In our tests on over 100 crystals, our DFT code's and VASP's mean charges of an element differed by 0.01 e in the median, and by about 0.3 e at most, in perchlorates, where our DFT code's match a calculation with all the electrons."}, "notes": ["A Bader charge is not an oxidation state: in a salt it's usually smaller, and in an alloy it also counts how the atoms share the space.", "Our own script averages the atoms' charges, and gives any maximum of the density on a bond between two like atoms of a non-metal or metalloid to those atoms.", "The remaining notes are on the crystal's structure and ground state.", "r²SCAN+U can choose the wrong magnetic order, or give one to a crystal that really has none.", "A U can give moments to a compound with one d electron that really has none, as it does the metal SrVO₃, and VO₂, whose ions really pair.", "With a U, an order of the d orbitals can distort a crystal far more than it really does."], "caution": "The crystal's structure or ground state is in some doubt; see the notes after the results.", "values": {"mean_charges_e": {"Cs": 0.93, "Ti": 2.19, "S": 4.11, "O": -1.42}, "mean_basin_volumes_Å3": {"Cs": 36.1, "Ti": 8.2, "S": 3.5, "O": 16.2}}, "structure": {"cell": {"a": 4.956, "b": 4.969, "c": 8.821, "alpha": 89.94, "beta": 89.53, "gamma": 60.67}, "sites": [["Cs", "1a", 0, 0, 0], ["Ti", "1b", 0, 0, 0.5], ["S", "2i", 0.3411, 0.3305, 0.3048], ["O", "2i", 0.0927, 0.2709, 0.365], ["O", "2i", 0.2945, 0.6268, 0.3669], ["O", "2i", 0.3304, 0.3393, 0.1404], ["O", "2i", 0.3541, 0.9235, 0.645]], "relaxed_in": "r²SCAN+U (U = 1.4 eV on Ti)", "starting_structure": "a calculated one, made by putting other elements into a structure from the Materials Project or the Crystallography Open Database and relaxing it with the learned potential PET-OMat"}, "ground_state": {"method": "r²SCAN+U", "program": "our DFT code", "energy_above_hull_meV_per_atom": 0, "magnetic_order": "ferromagnetic", "kind_of_order_is_decided_in_this_method": false}, "notes_on_the_results": {"notes": ["The basins leave out 5% of the cell, where the density is under 0.001 electrons per bohr³.", "The remaining notes are on the crystal's structure and ground state.", "The crystal's relaxation began in space group P-3 with 12 atoms in the primitive cell, and didn't keep that symmetry.", "The magnetic order is undecided, since the lowest states are too close to rank with confidence."]}, "run_times": {"this_property": ["Our DFT code, r²SCAN+U single point with Bader charges (12 atoms, 256 k-points, spin-polarised): 51 s on 16 vCPUs (Intel Xeon)."]}}